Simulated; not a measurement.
{"formula": "C5H4MgN2O5", "space_group": "P2_1", "property": "piezoelectric response", "method": {"name": "r²SCAN+rVV10, from the Berry phases and stresses of strained cells, the Born charges and the vibrations at Γ, at 0 K, with the response to a field in r²SCAN", "program": "dft", "known_error": "In our tests of r²SCAN on three crystals like wurtzite, d₃₃ was 2 to 20% from the measured one, and a soft crystal's coefficients, or those whose electrons' and atoms' parts largely cancel, can be much further off."}, "notes": ["The H nuclei's zero-point motion is left out, and can change the response greatly where a hydrogen bond is short or a group of atoms turns easily.", "The coefficients are the independent ones of one domain, in Voigt's notation, with x along a and y in the plane of a and b. e is for a held strain, and d for a free crystal. Both change sign in the inverted crystal.", "The remaining notes are on the crystal's structure and ground state.", "The gap in r²SCAN+rVV10 is typically 20 to 30% too narrow, by our tests."], "caution": "Some of these results are doubtful; see the notes after them.", "values": {"largest_longitudinal_e_C_per_m2": 0.12, "largest_longitudinal_d_pC_per_N": null, "largest_shear_d_pC_per_N": null, "size_of_hydrostatic_d_pC_per_N": 0.3, "largest_longitudinal_g_mV_m_per_N": null, "largest_thickness_coupling_k2_percent": 0.6, "largest_shear_thickness_coupling_k2_percent": 1.2, "largest_clamped_film_e31f_C_per_m2": 0.13, "largest_harvesting_figure_GPa": 0.43, "e_C_per_m2": {"e14": 0.06, "e16": -0.1, "e21": -0.04, "e22": -0.1, "e23": 0.03, "e25": -0.02, "e34": -0.01, "e36": -0.02}, "d_pC_per_N": null, "elastic_constants_GPa": {"C11": 111, "C12": 32.6, "C13": 23.1, "C22": 48.6, "C23": 33.8, "C33": 39.4, "C44": 18.7, "C55": 21.3, "C66": 20.2, "C15": -8.2, "C25": -5.1, "C35": -4.1, "C46": -0.6}}, "structure": {"cell": {"a": 7.001, "b": 7.41, "c": 7.285, "beta": 118.68}, "sites": [["Mg", "2a", 0.21, 0.0005, 0.3425], ["C", "2a", 0.0596, 0.6748, 0.058], ["C", "2a", 0.1274, 0.2858, 0.6001], ["C", "2a", 0.1581, 0.1817, 0.9588], ["C", "2a", 0.2343, 0.2272, 0.8213], ["C", "2a", 0.5046, 0.1403, 0.1237], ["O", "2a", 0.0423, 0.8784, 0.4714], ["O", "2a", 0.0755, 0.5901, 0.9172], ["O", "2a", 0.2218, 0.2389, 0.4959], ["O", "2a", 0.2211, 0.7524, 0.2102], ["O", "2a", 0.4805, 0.4618, 0.4262], ["N", "2a", 0.3282, 0.1251, 0.1444], ["N", "2a", 0.454, 0.1976, 0.9305], ["H", "2a", 0.3299, 0.6165, 0.7572], ["H", "2a", 0.3782, 0.3796, 0.4396], ["H", "2a", 0.3976, 0.5701, 0.3582], ["H", "2a", 0.4363, 0.7191, 0.1228]], "relaxed_in": "r²SCAN+rVV10", "starting_structure": "a measured one from the Crystallography Open Database"}, "ground_state": {"method": "r²SCAN+rVV10", "program": "dft", "energy_above_hull_meV_per_atom": 123, "magnetic_order": "none"}, "notes_on_the_results": {"notes": ["Strain coefficients, for a free crystal, as calculated but too unsure to count: d₁₄ = 3.1, d₁₆ = −4.7, d₂₁ = 0.3, d₂₂ = −6.6, d₂₃ = 6.1, d₂₅ = −1.1, d₃₄ = −0.5 and d₃₆ = −0.8 pC/N.", "The longitudinal e is largest in size along (x, y, z) = (0.64, 0.77, −0.08), at −0.12 C/m². Of that, +0.02 comes from the electrons with the atoms held, and −0.14 from the atoms' shifts.", "A plate's most nearly longitudinal thickness vibration has a coupling k² of up to 0.6%, with the plate's normal along b. Along it, the static permittivity with the cell held is 3.8, and the stiffness against stretching is 49 GPa. A shear thickness vibration's k² is up to 1.2%, with the normal along (x, y, z) = (−0.98, 0.00, 0.20). Its motion is along (x, y, z) = (0.00, 1.00, 0.00), with an e of 0.10 C/m² in size and a stiffness at zero field of 20.4 GPa. The static permittivity along that normal is 4.6.", "In a film that its substrate holds in the plane, the transverse coefficient e₃₁,f, which is the charge on its faces for a stretch in the plane, is up to 0.13 C/m² in size, with the film's normal along (x, y, z) = (0.73, 0.65, 0.19). With that normal, e₃₁,f is +0.13 C/m² for a stretch along (x, y, z) = (−0.54, 0.38, 0.75), against +0.01 for one across that. Of the +0.13, +0.01 comes from the electrons with the atoms held, and +0.12 from the atoms' shifts, to which the vibration at 362 cm⁻¹ (60% O and 33% Mg, by kinetic energy) gives +0.07. The harvesting figure e₃₁,f²/ε is up to 0.43 GPa, with the normal along (x, y, z) = (0.69, 0.69, 0.20), where the film's relative permittivity is 4.1.", "The strain coefficients d are too unsure to count one by one, since together they would change by more than a quarter with C₁₁, C₂₂, … C₆₆ each 1 GPa stiffer and the vibrations stiffer by their likely error. Most of that change comes from the vibrations, the lowest of which is at 76 cm⁻¹. So stiffened, the largest longitudinal d would be 4.6 pC/N, a plate's largest voltage coefficient g would be 136 mV m/N and the largest shear coefficient would be 6.5 pC/N. The hydrostatic coefficient, which is the polarisation that an equal pressure on all sides gives, is less sensitive, and is 0.3 pC/N in size. The least principal strain coefficient for a field along the polar axis is too unsure to count as a result, since a small error in the forces would change it by more than a quarter.", "Those oversensitive figures came out as follows: the largest longitudinal d 6.6 pC/N, a plate's largest g 190.1 mV m/N, the largest shear coefficient 9.7 pC/N and the least principal strain coefficient −6.1 pC/N."]}, "run_times": {"this_property": ["r²SCAN+rVV10 finite-difference Γ-point phonons with their ground state (34 atoms, 32 k-points): 14 min on 16 vCPUs (Intel Xeon).", "r²SCAN DFPT permittivity and Born charges with their ground state (34 atoms, 32 k-points, further k-points of its own for the field's response): 17 s on 16 vCPUs (AMD EPYC).", "r²SCAN+rVV10 single point with Berry-phase polarisation, 9 runs (34 atoms, 4×4×4 k-mesh): 8 to 20 s each on 16 vCPUs, summing to 2.0 min.", "Together these used 4.2 vCPU-hours."]}}